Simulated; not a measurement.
{"formula": "Ba6Pt2Au", "space_group": "P-31m", "property": "plasma frequency and Fermi velocity", "method": {"name": "r²SCAN+rVV10", "program": "The DFT code and BoltzTraP2 26.3.1", "known_error": "In our tests on 28 metals, its plasma frequencies missed the measured ones by 13% in the median and were mostly too high, most of all in the magnets Fe and FeSn, at 1.7 and 2.6 times the measured."}, "notes": ["BoltzTraP2 interpolated the bands from 1116 irreducible k-points. The sums over the Fermi surface are at 300 K, without spin–orbit coupling. The plasma frequency is Drude's, unscreened. All electrons are taken to have one mean free path λ, which isn't calculated. Correlations that make electrons heavier are left out."], "values": {"plasma_frequency_eV": 2.66, "rms_fermi_velocity_1e5_m_per_s": 4.36, "resistivity_times_mean_free_path_1e-16_ohm_m2": 32.1, "lowest_plasma_frequency_eV": 2.53, "highest_plasma_frequency_eV": 2.91, "resistivity_times_mean_free_path_along_best_axis_1e-16_ohm_m2": 25.9, "resistivity_times_mean_free_path_along_worst_axis_1e-16_ohm_m2": 36.3}, "structure": {"cell": {"a": 7.957, "c": 7.546}, "sites": [["Ba", "6k", 0.3461, 0, 0.2265], ["Pt", "2c", "1/3", "2/3", 0], ["Au", "1a", 0, 0, 0]], "relaxed_in": "r²SCAN+rVV10", "starting_structure": "a calculated one from the Alexandria database"}, "ground_state": {"method": "r²SCAN+rVV10", "program": "dft", "energy_above_hull_meV_per_atom": 5, "magnetic_order": "none"}, "notes_on_the_results": {"notes": ["The plasma frequency is 2.53 eV in the ab plane and 2.91 along c, with a root mean square of 2.66. On their own k-mesh, these sums have 0.66 states per eV and atom at the Fermi level.", "The resistivity times λ is 36.3 × 10⁻¹⁶ Ω m² in the ab plane and 25.9 along c, with a harmonic mean of 32.1."]}, "run_times": {"this_property": ["r²SCAN+rVV10 single point with band energies, 7 runs (9 atoms, 150 k-points): from 8 s (bands at 34 k-points) to 46 s (bands at 1,116 k-points) on 16 vCPUs (AMD EPYC), summing to 2.8 min.", "BoltzTraP2, band interpolation and Boltzmann transport, 4 runs (9 atoms): from 3 s (7 bands, 34 irreducible k-points) to 13 s (8 bands, 1,116 irreducible k-points) on 4 vCPUs (AMD EPYC), summing to 24 s.", "Together these used 46 vCPU-minutes."]}}